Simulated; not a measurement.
{"formula": "Sb4Se3", "space_group": "R-3m", "property": "Mössbauer parameters", "of": {"nucleus": "121Sb"}, "method": {"name": "r²SCAN+rVV10", "program": "dft", "known_error": "These runs use's own PAW data, which differ from the ground state's."}, "notes": ["The parameters are for atoms at rest. Velocities are for the γ ray of 37.13 keV. The coupling is eQVzz, for the ground level's tabulated quadrupole moment Q of −543 mb (Stone, IAEA, INDC(NDS)-0833, 2021). A site's number counts its element's sites in the structure's order.", "Spin–orbit coupling is left out, which can move the gradients at and beside Sb. In our tests it moved some heavy elements' by next to nothing, and Bi's in Bi₂Se₃ by over half."], "caution": "The crystal's structure or ground state is in some doubt; see the notes after the results.", "structure": {"cell": {"a": 4.12, "c": 40.619}, "sites": [["Sb", "6c", 0, 0, 0.147], ["Sb", "6c", 0, 0, 0.2885], ["Se", "3a", 0, 0, 0], ["Se", "6c", 0, 0, 0.4153]], "relaxed_in": "r²SCAN+rVV10", "starting_structure": "a calculated one from the Alexandria database"}, "values": {"sites": {"Sb1": {"isomer_shift_mm_per_s": -2.83, "quadrupole_coupling_mm_per_s": 2.2, "Vzz_1e21_V_per_m2": -5.02, "asymmetry": 0, "Vzz_axis": "along c"}, "Sb2": {"isomer_shift_mm_per_s": -7.1, "quadrupole_coupling_mm_per_s": 1.16, "Vzz_1e21_V_per_m2": -2.65, "asymmetry": 0, "Vzz_axis": "along c"}}, "mean_isomer_shift_mm_per_s": -4.96}, "ground_state": {"method": "r²SCAN+rVV10", "program": "dft", "energy_above_hull_meV_per_atom": 21, "magnetic_order": "none"}, "notes_on_the_results": {"notes": ["By Löwdin's projections in the DFT code, Sb1's valence shell holds 1.81 s and 3.13 p electrons, of which the p orbital along the axis of Vzz holds 1.11 electrons, and the two across it 1.01 each on average; Sb2's valence shell holds 1.93 s and 2.51 p electrons, of which the p orbital along the axis of Vzz holds 0.85 electrons, and the two across it 0.83 each on average. These counts move charge from anions to cations, so they compare only between sites with like neighbours, and to about 0.03 electron. In our tests an imbalance of under 0.2 electron followed the gradient poorly. In a few test crystals an s electron was worth about −19 mm/s of shift, and a p electron +1.", "The isomer shift is against InSb, from the density at the nucleus by a straight line that is fitted to the measured shifts of 16 sites. How well it ranks similar crystals hasn't been tested.", "The remaining notes are on the crystal's structure and ground state.", "The ground state's bands, in r²SCAN+rVV10, touch or overlap only slightly, and that functional can close a real gap."]}, "run_times": {"this_property": ["r²SCAN+rVV10 single point with electric field gradients (7 atoms, 2,000 k-points): 99 s on 4 vCPUs (Intel Xeon).", "r²SCAN+rVV10 single point with electric field gradients on a coarser k-mesh as a check (7 atoms, 1,024 k-points): 34 s on 4 vCPUs (Intel Xeon).", "r²SCAN+rVV10 single point (7 atoms, 256 k-points): 11 s on 4 vCPUs (AMD EPYC).", "Together these used 9.6 vCPU-minutes."]}}